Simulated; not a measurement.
{"formula": "KPdH2Cl8", "space_group": "P-1", "property": "refractive index and optical absorption", "method": {"name": "r²SCAN+rVV10 by independent particles, moved to HSE06's gap, without excitons, local fields, phonons or spin–orbit coupling", "program": "dft", "known_error": "We have no test on magnets, and in our tests on 54 other crystals with direct gaps over 1.2 eV, it missed the refractive index measured below the gap by 3% on average."}, "notes": ["In a magnet one shift for all transitions is crude, and those within an ion's own shell, which colour many such crystals, are missing.", "The onsets share the error of HSE06's gap. We have no test on such magnets, and in our tests on 44 magnetic insulators of 3d metals HSE06 missed the measured gap by 0.7 eV on average.", "Coordinates of k are in the reciprocal axes of the conventional cell.", "The remaining notes are on the crystal's structure and ground state.", "Where the moments lie on non-metals, the gap in r²SCAN+rVV10 can be far narrower than a hybrid functional's.", "r²SCAN+rVV10 can choose the wrong magnetic order, or give one to a crystal that really has none."], "caution": "The crystal's structure or ground state is in some doubt; see the notes after the results.", "structure": {"cell": {"a": 5.894, "b": 6.053, "c": 8.463, "alpha": 82.47, "beta": 84.39, "gamma": 67.4}, "sites": [["K", "1a", 0, 0, 0], ["Pd", "1b", 0, 0, 0.5], ["H", "2i", 0.1816, 0.3163, 0.1717], ["Cl", "2i", 0.1443, 0.6903, 0.7027], ["Cl", "2i", 0.2629, 0.7501, 0.3177], ["Cl", "2i", 0.2851, 0.1538, 0.5546], ["Cl", "2i", 0.3328, 0.3159, 0.0462]], "relaxed_in": "r²SCAN+rVV10", "starting_structure": "a calculated one from the Alexandria database"}, "values": {"refractive_index_at_long_wavelengths": 2.2, "electronic_permittivity": 4.88, "refractive_index_at_589_nm": 2.45, "refractive_index_at_589_nm_by_polarisation": {"at 40° from c": 2.13, "at 43° from a": 2.38, "at 28° from b": 2.78}, "birefringence_at_long_wavelengths": 0.39, "birefringence_at_589_nm": 0.657, "abbe_number": null, "onset_of_direct_absorption_at_1_per_μm_eV": 1.82, "onset_above_band_gap_eV": 0.22, "onset_of_direct_absorption_at_10_per_μm_eV": 1.86, "direct_absorption_at_589_nm_per_μm": 9.2, "efficiency_of_an_ideal_solar_cell_0.5_μm_thick_by_direct_absorption_percent": 22.8}, "ground_state": {"method": "r²SCAN+rVV10", "program": "dft", "energy_above_hull_meV_per_atom": 79, "magnetic_order": "ferromagnetic", "kind_of_order_is_decided_in_this_method": false}, "notes_on_the_results": {"notes": ["Every transition is moved up by 0.84 eV, which makes the least direct gap 1.82 eV, as in HSE06. The band gap in HSE06 is 1.60 eV, and without a phonon or the flip of a spin nothing is absorbed between the two.", "The transition across r²SCAN+rVV10's least direct gap, at a point near k = (0.23, −0.26, 0.39), is weak: its Kane energy 2|p|²/m is 0.14 eV, as a mean over polarisations. The first transition at that point whose mean Kane energy is 1 eV or more lies 3.02 eV higher. But absorption is strong just above that gap, so the transition across the least direct gap doesn't describe the edge.", "Some polarisation reaches 1 per μm at 1.82 eV, and at 2.16 eV all of them do, a spread of 0.35 eV. The first polarisation lies at 10° from a and the last at 26° from c, 76° apart.", "Up to 9 eV, the mean ε₂, smoothed by 0.1 eV, has peaks of 2.8 at 2.0 eV, 5.3 at 3.4 eV, 3.5 at 5.2 eV and 1.8 at 8.7 eV.", "Light of 589 nm lies above the direct gap, so the index there is the real part of a complex one, which we haven't tested and which can change fast with the wavelength. The mean index doesn't rise from 656 nm to 486, where it is 2.86 and 2.71, so it has no Abbe number.", "The mean indices, the absorption, its onsets and the efficiency are from n and k averaged over the three principal polarisations, whose permittivities are the eigenvalues of the complex tensor. The electronic permittivity is the mean of those eigenvalues in the static limit, and so needn't be the mean index squared. At 589 nm the three polarisations have indices of 2.15, 2.39 and 2.80, and coefficients 4πk/λ of 1.7, 3.4 and 23 per μm. The principal polarisations aren't all linear here, so their indices differ from those of linear ones, which give the birefringence. The onsets that are given for single polarisations are for linear ones, which needn't be these. Where the polarisations differ much, a real film or powder can be far from their mean, depending on its grains' size and orientation.", "Sunlight (AM1.5G) offers 25.5 mA/cm² above the band gap of 1.60 eV, of which a film 500 nm thick on a mirror, with no reflection at its front, absorbs 19.2 by direct transitions. With only the radiative loss of a perfect absorber with that gap, a film's efficiency would be 22.8%.", "The remaining notes are on the crystal's structure and ground state.", "The crystal's strongest bonds, judged by their lengths, formed layers before its relaxation, and now form a three-dimensional network.", "The magnetic order is undecided, since the lowest states are too close to rank with confidence."]}, "run_times": {"this_property": ["HSE06 single point with band energies (12 atoms, 32 k-points, bands at 8 k-points, spin-polarised): 20 s on 16 vCPUs (AMD EPYC).", "r²SCAN+rVV10 single point with independent-particle optics (12 atoms, 144 k-points, 100 bands, k·p interpolation between the k-points, spin-polarised): 29 s on 16 vCPUs (AMD EPYC).", "r²SCAN+rVV10 single point with independent-particle optics (12 atoms, 144 k-points, 1 k-point for the optics, 23 empty bands, spin-polarised): 23 s on 16 vCPUs (AMD EPYC).", "Together these used 19 vCPU-minutes."]}}